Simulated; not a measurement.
{"formula": "U2Ni21B6", "space_group": "Fm-3m", "property": "orbital make-up of the electronic states", "method": {"name": "r²SCAN, with Löwdin's projections of the states", "program": "our DFT code", "known_error": "In our tests on 61 crystals, our DFT code and VASP agreed within 0.05 eV on a centre and 1 point on a share nine times in ten, but another choice of orbitals often changes a share by 10 to 60% of itself, and typically moves a centre by 0.1 eV, or by 0.3 for an early metal's d and 0.7 for a metal's p."}, "notes": ["Our DFT code projects the states on free atoms' orbitals, made orthogonal by Löwdin's method, and our own script averages over energy, so counts and shares are approximate.", "A shell's centre is the mean energy of the middle 80% of its filled states, over all its element's atoms, and its marks are the means around their 10% and 90% points. Its count includes its share of the bonds, so a formally empty shell has one too.", "Energies are from the Fermi level, and states are counted down to −12 eV, or −17 for U 6d and B 2p. A shell may have gaps between its marks, so its centre is a mean and needn't be a level. Weight in a distant band can pull a mark far out, and the centre too.", "In reality the 5f states of U are much changed by spin–orbit coupling and by correlation, which are left out, so their figures are only a rough guide.", "Densities of states are of both spins, and are converged to about 5%, except beside narrow peaks and in dips. Those at the Fermi level are averaged over about 0.1 eV, so beside a steep edge they take in its tail.", "The rest of the states lies in shells that aren't named, such as most elements' outer s, or in no orbital, as between the atoms. Most metals' empty p shells aren't projected on, so their neighbours' counts and shares take in part of that weight.", "The d shell of U is wide enough to take in part of the neighbours' states, so its weight in the filled states and at the Fermi level can be too high.", "The remaining notes are on the crystal's structure and ground state.", "A partly filled 5f shell has several states in r²SCAN, and a calculation can end in one that is up to 0.1 eV per atom above the lowest, with another gap and another ranking of the magnetic orders. In our tests, r²SCAN's volumes for metals with moments on uranium ran from 4% too small to 7% too large.", "DFT can miss strong correlation in the 5f bands of uranium, so the real states at the Fermi level may be quite different."], "caution": "The crystal's structure or ground state is in some doubt; see the notes after the results.", "structure": {"cell": {"a": 10.548}, "sites": [["U", "8c", 0.25, 0.25, 0.25], ["Ni", "4a", 0, 0, 0], ["Ni", "32f", 0.3852, 0.3852, 0.3852], ["Ni", "48h", 0, 0.1702, 0.1702], ["B", "24e", 0.2655, 0, 0]], "relaxed_in": "r²SCAN", "starting_structure": "a measured one from the Crystallography Open Database"}, "values": {"filled_shells": {"U 6d": {"electrons_per_atom": 3.7, "centre_eV": -3.86, "lower_mark_eV": -6.7, "upper_mark_eV": -1.3}, "U 5f": {"electrons_per_atom": 2.9, "centre_eV": -1.98, "lower_mark_eV": -3.6, "upper_mark_eV": -0.1}, "Ni 3d": {"electrons_per_atom": 8.8, "centre_eV": -2.28, "lower_mark_eV": -4.3, "upper_mark_eV": -0.6}, "B 2p": {"electrons_per_atom": 2.8, "centre_eV": -4.76, "lower_mark_eV": -6.6, "upper_mark_eV": -2.0}}, "states_at_the_fermi_level_per_eV_per_atom": 0.77, "mean_states_per_eV_per_atom_in_ranges_from_the_fermi_level": {"−1.5 to 0 eV": 1.55, "−0.3 to 0 eV": 0.89, "0 to 0.3 eV": 0.52, "0 to 1.5 eV": 0.83}, "shares_at_the_fermi_level_percent": {"Ni 3d": 59, "U 5f": 21, "B 2p": 8, "U 6d": 4, "the rest": 8}, "states_at_the_fermi_level_per_eV_per_atom_of_its_element": {"U 6d": 0.42, "U 5f": 2.33, "Ni 3d": 0.63, "B 2p": 0.3}}, "ground_state": {"method": "r²SCAN", "program": "our DFT code", "energy_above_hull_meV_per_atom": 0, "magnetic_order": "ferromagnetic", "kind_of_order_is_decided_in_this_method": false}, "notes_on_the_results": {"notes": ["Within 1.5 eV of the Fermi level the density of states, per eV and atom and averaged over about 0.1 eV, is highest (2.34) at −1.40 eV. It stays above half of that from −2.58 to −1.02 eV, which reaches beyond those 1.5 eV. Within 1.5 eV of the Fermi level it is lowest (0.29) at +1.40 eV.", "The remaining notes are on the crystal's structure and ground state.", "The ground state's moments on uranium are the spins alone, without the orbital moments that spin–orbit coupling brings. The real moments on uranium, and their order, may be quite different, and in many such metals they vanish.", "The magnetic order is undecided, since the lowest states are too close to rank with confidence. DFT often gives a metal weak moments that the real one lacks, so this one's may not be real.", "The moments vanish in a run with spin–orbit coupling, so the magnetic order that is given may exist only without it."]}, "run_times": {"this_property": ["Our DFT code, r²SCAN single point with density of states (29 atoms, 6×6×6 k-mesh, 11×11×11 k-mesh for the density of states, spin-polarised): 1.7 min on 16 vCPUs (Intel Xeon)."]}}